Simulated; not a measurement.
{"formula": "Cu3Co9O16", "space_group": "Cm", "property": "magnetic ground state among collinear orders", "method": {"name": "r²SCAN+U (U = 3 eV on Cu and 2.3 eV on Co)", "program": "dft", "known_error": "On oxides and halides with a U in our tests, it told rightly whether a magnet has a net moment or is an antiferromagnet in 158 of 184, missed measured ordered moments by 0.3 μB on average, and gave an order to 10 of 11 that really have none. Its competing phases and elements may have used any of our builds. Put on one zero, their energies agreed within 0.13 meV per atom in nine of ten, but about one magnetic run in fifty ended in another state."}, "notes": ["The moments are spins alone, and a site's is that within a sphere whose radius is about 0.4 of its atom's shortest bond.", "A label such as Cu1 counts that element's sites, in the structure's order.", "In our tests on ten oxides and oxychlorides of divalent Cu, the gap in r²SCAN with a U missed measured ones by 0.4 eV on average, and was from 1.0 too narrow to 0.4 too wide.", "Where Cu is beyond divalent, the gap and the moments can be false: r²SCAN with a U gave both to LaCuO₃, whose films are paramagnetic metals (Wang et al., arXiv:2504.07369, 2025).", "With a U, an order of the d orbitals can distort a crystal far more than it really does."], "caution": "Some of these results are doubtful; see the notes after them.", "values": {"magnetic_order": "antiferromagnetic", "kind_of_order_is_decided_in_this_method": true, "net_moment_μB_per_formula_unit": 0.0, "site_moments_μB": {"Cu1": [0.65, -0.65], "Cu2": [0.66, -0.66], "Cu3": [0.94, -0.94], "Co2": [2.45, -2.45], "Co4": [2.44, -2.44], "O1": [0.06, -0.06], "O4": [0.03, -0.03], "O5": [0.03, -0.03], "O8": [0.05, -0.05], "O10": [0.07, -0.07, 0.04, -0.04], "O7": [0.04, -0.04], "O9": [0.17, -0.17, 0.1, -0.1], "O3": [0.12, -0.12], "O12": [0.2, -0.2, 0.12, -0.12], "O2": [0.04, -0.04], "O11": [0.03, -0.03], "O6": [0.04, -0.04]}, "list_of_orders": [{"order": "the ground state's order (spins opposed in all of the Co4–Cu3 pairs at 3.27 Å, half at 3.39 Å, all of the Co2–Co4 pairs at 3.52 Å and all of the Co2–Cu3 pairs at 5.26 Å)", "energy_meV_per_magnetic_atom": -10.0}, {"order": "spins opposed in all of the Co4–Cu3 pairs at 3.27 Å, all at 3.39 Å, none of the Co2–Co4 pairs at 3.52 Å and all of the Co2–Cu3 pairs at 5.26 Å", "energy_meV_per_magnetic_atom": -9.0}, {"order": "spins opposed in all of the Co4–Cu3 pairs at 3.27 Å, half at 3.39 Å, all of the Co2–Co4 pairs at 3.52 Å and none of the Co2–Cu3 pairs at 5.26 Å", "energy_meV_per_magnetic_atom": -8.8}, {"order": "parallel spins on Cu3, Co2 and Co4 with Cu1 and Cu2 opposed", "energy_meV_per_magnetic_atom": 0}]}, "structure": {"cell": {"a": 9.747, "b": 5.793, "c": 9.777, "beta": 106.72}, "sites": [["Cu", "2a", 0, 0, 0], ["Cu", "2a", 0.1221, 0, 0.3762], ["Cu", "2a", 0.3053, 0, 0.9424], ["Co", "2a", 0.0538, 0, 0.6898], ["Co", "2a", 0.4935, 0, 0.5048], ["Co", "2a", 0.5566, 0, 0.194], ["Co", "2a", 0.6169, 0, 0.8811], ["Co", "2a", 0.8066, 0, 0.4425], ["Co", "4b", 0.3041, 0.2501, 0.69], ["Co", "4b", 0.3071, 0.2509, 0.1944], ["O", "2a", 0.1944, 0, 0.5852], ["O", "2a", 0.2, 0, 0.0891], ["O", "2a", 0.4104, 0, 0.7997], ["O", "2a", 0.4192, 0, 0.2977], ["O", "2a", 0.6938, 0, 0.0893], ["O", "2a", 0.7013, 0, 0.5779], ["O", "2a", 0.9112, 0, 0.303], ["O", "2a", 0.9131, 0, 0.7958], ["O", "4b", 0.1795, 0.2217, 0.8069], ["O", "4b", 0.1845, 0.287, 0.3163], ["O", "4b", 0.4261, 0.283, 0.5709], ["O", "4b", 0.4315, 0.22, 0.0753]], "relaxed_in": "r²SCAN+U (U = 3 eV on Cu and 2.3 eV on Co)", "starting_structure": "a calculated one from the Alexandria database"}, "ground_state": {"method": "r²SCAN+U", "program": "dft", "energy_above_hull_meV_per_atom": 18}, "notes_on_the_results": {"notes": ["By their coarse meshes of k-points, the list's energies can be several meV off.", "The crystal's relaxation began in space group R3m with 28 atoms in the primitive cell, and didn't keep that symmetry.", "Another structure of this formula, one from the Materials Project in space group C222, lies 12 meV per atom below the crystal.", "Spins are opposed in all of the Cu1–Cu3 pairs at 3.18 Å and in all of the Co4–Cu3 pairs at 3.26 Å. The spins form alternating (−1 1 1) layers, 1.2 to 1.8 Å apart.", "This is the lowest state found from 54 collinear starts. The list's distances and energies, per magnetic atom, are from rougher runs with fewer k-points, on the structure relaxed from parallel spins. With the two compared states relaxed and with the full k-points, this state lies 11.2 meV per magnetic atom below the state whose large Cu and Co spins are parallel. The list leaves out further states, from −6.1 up. The atoms that count as magnetic here are all of the Cu and 2/9 of the Co.", "The electrons with a U may settle in several states, and this is the lowest that a search found in this cell. The orbitals with a U have less symmetry than the starting structure, and the atoms were free to follow. A run that starts from free atoms' orbitals, with high parallel spins, ends instead in a metal. That lies 81 meV per atom above the lowest state that a search of the orbitals finds, with both on a starting guess that a learned potential had relaxed and DFT hadn't."]}}